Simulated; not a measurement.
{"formula": "Mg2ZnGa8", "space_group": "P4/mmm", "property": "plasma frequency and Fermi velocity", "method": {"name": "r²SCAN", "program": "The DFT code and BoltzTraP2 26.3.1", "known_error": "In our tests on 28 metals, its plasma frequencies missed the measured ones by 13% in the median and were mostly too high, most of all in the magnets Fe and FeSn, at 1.7 and 2.6 times the measured."}, "notes": ["BoltzTraP2 interpolated the bands from 1632 irreducible k-points. The sums over the Fermi surface are at 300 K, without spin–orbit coupling. The plasma frequency is Drude's, unscreened. All electrons are taken to have one mean free path λ, which isn't calculated. Correlations that make electrons heavier are left out."], "values": {"plasma_frequency_eV": 8.17, "rms_fermi_velocity_1e5_m_per_s": 12.0, "resistivity_times_mean_free_path_1e-16_ohm_m2": 9.26, "lowest_plasma_frequency_eV": 7.63, "highest_plasma_frequency_eV": 8.42, "resistivity_times_mean_free_path_along_best_axis_1e-16_ohm_m2": 8.78, "resistivity_times_mean_free_path_along_worst_axis_1e-16_ohm_m2": 10.4}, "structure": {"cell": {"a": 4.108, "c": 11.67}, "sites": [["Mg", "2g", 0, 0, 0.3243], ["Zn", "1a", 0, 0, 0], ["Ga", "2e", 0, 0.5, 0.5], ["Ga", "2h", 0.5, 0.5, 0.3123], ["Ga", "4i", 0, 0.5, 0.1415]], "relaxed_in": "r²SCAN", "starting_structure": "a calculated one from the Alexandria database"}, "ground_state": {"method": "r²SCAN", "program": "dft", "energy_above_hull_meV_per_atom": 91, "magnetic_order": "none"}, "notes_on_the_results": {"notes": ["The plasma frequency is 8.42 eV in the ab plane and 7.63 along c, with a root mean square of 8.17. On their own k-mesh, these sums have 0.32 states per eV and atom at the Fermi level.", "The resistivity times λ is 8.78 × 10⁻¹⁶ Ω m² in the ab plane and 10.4 along c, with a harmonic mean of 9.26."]}, "run_times": {"this_property": ["r²SCAN single point with band energies (11 atoms, 256 k-points, bands at 50 k-points): 16 s on 4 vCPUs (AMD EPYC).", "r²SCAN single point with band energies, 8 runs (11 atoms, 256 k-points): from 10 s (bands at 115 k-points) to 49 s (bands at 1,632 k-points) on 16 vCPUs, summing to 2.9 min.", "BoltzTraP2, band interpolation and Boltzmann transport, 5 runs (11 atoms, 10 bands): from 14 s (270 irreducible k-points) to 39 s (1,632 irreducible k-points) on 4 vCPUs (AMD EPYC), summing to 1.8 min.", "Together these used 55 vCPU-minutes."]}}